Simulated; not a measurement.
{"formula": "C18H14N8", "space_group": "P2_1/c", "property": "electric field gradients and quadrupole couplings", "method": {"name": "r²SCAN+rVV10", "program": "dft", "known_error": "In our tests on 74 crystals, 83 quadrupole couplings of various elements lay typically 10% from the measured ones, and within 25% four times in five, though small ones can be far off."}, "notes": ["The gradients are for atoms at rest. Vzz is the tensor's principal value of largest size. A coupling is the size of eQVzz/h, for the isotope's tabulated quadrupole moment Q (Stone, IAEA, INDC(NDS)-0833, 2021). A site's number counts its element's sites in the structure's order.", "Our tests had no ²H, and no ¹⁴N in a molecule. Where water or a CH₃, NH₃ or NH₄ group turns, a measured coupling is an average, and can be far smaller."], "caution": "Some of these results are doubtful; see the notes after them.", "structure": {"cell": {"a": 7.433, "b": 8.201, "c": 12.856, "beta": 99.66}, "sites": [["C", "4e", 0.0243, 0.0998, 0.414], ["C", "4e", 0.0495, 0.6683, 0.0042], ["C", "4e", 0.0743, 0.5644, 0.9146], ["C", "4e", 0.2871, 0.2001, 0.1676], ["C", "4e", 0.3054, 0.0463, 0.7539], ["C", "4e", 0.342, 0.1379, 0.6683], ["C", "4e", 0.4245, 0.0687, 0.5842], ["C", "4e", 0.4572, 0.1651, 0.4985], ["C", "4e", 0.4692, 0.5982, 0.0832], ["H", "4e", 0.0451, 0.1752, 0.3477], ["H", "4e", 0.1032, 0.6053, 0.5698], ["H", "4e", 0.1595, 0.625, 0.4471], ["H", "4e", 0.1757, 0.5561, 0.7766], ["H", "4e", 0.191, 0.7456, 0.8365], ["H", "4e", 0.4246, 0.2058, 0.9967], ["H", "4e", 0.4437, 0.6761, 0.1475], ["N", "4e", 0.0974, 0.6747, 0.504], ["N", "4e", 0.147, 0.6283, 0.8363], ["N", "4e", 0.2373, 0.0652, 0.1674], ["N", "4e", 0.2714, 0.5285, 0.3252]], "relaxed_in": "r²SCAN+rVV10", "starting_structure": "a measured one from the Crystallography Open Database"}, "values": {"sites": {"C1": {"Vzz_1e21_V_per_m2": -0.21, "asymmetry": 0.73}, "C2": {"Vzz_1e21_V_per_m2": 2.64, "asymmetry": 0.95}, "C3": {"Vzz_1e21_V_per_m2": 3.02, "asymmetry": 0.77}, "C4": {"Vzz_1e21_V_per_m2": -3.79, "asymmetry": 0.25}, "C5": {"Vzz_1e21_V_per_m2": -3.77, "asymmetry": 0.21}, "C6": {"Vzz_1e21_V_per_m2": -2.75, "asymmetry": 0.57}, "C7": {"Vzz_1e21_V_per_m2": 2.43, "asymmetry": 0.7}, "C8": {"Vzz_1e21_V_per_m2": 2.5, "asymmetry": 0.25}, "C9": {"Vzz_1e21_V_per_m2": 2.43, "asymmetry": 0.27}, "H1": {"Vzz_1e21_V_per_m2": 2.87, "asymmetry": 0.12, "isotope": "2H", "quadrupole_coupling_size_MHz": 0.198, "highest_NQR_line_MHz": 0.155}, "H2": {"Vzz_1e21_V_per_m2": 3.35, "asymmetry": 0.17, "isotope": "2H", "quadrupole_coupling_size_MHz": 0.232, "highest_NQR_line_MHz": 0.184}, "H3": {"Vzz_1e21_V_per_m2": 3.33, "asymmetry": 0.21, "isotope": "2H", "quadrupole_coupling_size_MHz": 0.23, "highest_NQR_line_MHz": 0.185}, "H4": {"Vzz_1e21_V_per_m2": 3.06, "asymmetry": 0.18, "isotope": "2H", "quadrupole_coupling_size_MHz": 0.211, "highest_NQR_line_MHz": 0.168}, "H5": {"Vzz_1e21_V_per_m2": 3.24, "asymmetry": 0.2, "isotope": "2H", "quadrupole_coupling_size_MHz": 0.224, "highest_NQR_line_MHz": 0.18}, "H6": {"Vzz_1e21_V_per_m2": 2.83, "asymmetry": 0.08, "isotope": "2H", "quadrupole_coupling_size_MHz": 0.196, "highest_NQR_line_MHz": 0.151}, "H7": {"Vzz_1e21_V_per_m2": 2.85, "asymmetry": 0.07, "isotope": "2H", "quadrupole_coupling_size_MHz": 0.197, "highest_NQR_line_MHz": 0.151}, "N1": {"Vzz_1e21_V_per_m2": -6.74, "asymmetry": 0.35, "Vzz_axis": "at 85° to the line to its nearest atom, an H", "isotope": "14N", "quadrupole_coupling_size_MHz": 3.33, "highest_NQR_line_MHz": 2.79}, "N2": {"Vzz_1e21_V_per_m2": -5.36, "asymmetry": 0.49, "Vzz_axis": "at 88° to the line to its nearest atom, an H", "isotope": "14N", "quadrupole_coupling_size_MHz": 2.65, "highest_NQR_line_MHz": 2.31}, "N3": {"Vzz_1e21_V_per_m2": -5.68, "asymmetry": 0.97, "isotope": "14N", "quadrupole_coupling_size_MHz": 2.81, "highest_NQR_line_MHz": 2.79}, "N4": {"Vzz_1e21_V_per_m2": -5.77, "asymmetry": 0.9, "Vzz_axis": "towards a neighbouring C", "isotope": "14N", "quadrupole_coupling_size_MHz": 2.85, "highest_NQR_line_MHz": 2.78}}}, "ground_state": {"method": "r²SCAN+rVV10", "program": "dft", "energy_above_hull_meV_per_atom": 234, "magnetic_order": "none"}, "notes_on_the_results": {"notes": ["By Löwdin's projections, N1's p orbital along the axis of Vzz holds 1.62 electrons, and the two across it 1.29 each on average; N3's p orbital along the axis of Vzz holds 1.45 electrons, and the two across it 1.19 each on average; N4's p orbital along the axis of Vzz holds 1.46 electrons, and the two across it 1.19 each on average. These counts move charge from anions to cations, so they compare only between sites with like neighbours, and to about 0.03 electron. In our tests such counts followed large changes of a gradient, but not always those of about 10%.", "Where the asymmetry is near 1, Vzz's sign and axis say little.", "The remaining notes are on the crystal's structure and ground state.", "In r²SCAN+rVV10, a gap as narrow as this crystal's is often half the real one, or less."]}, "run_times": {"this_property": ["r²SCAN+rVV10 single point with electric field gradients (80 atoms, 60 k-points): 31 s on 16 vCPUs (Intel Xeon).", "r²SCAN+rVV10 single point (80 atoms, 60 k-points): 54 s on 16 vCPUs (Intel Xeon).", "Together these used 23 vCPU-minutes."]}}